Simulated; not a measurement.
{"formula": "Sr2MnCrN4", "space_group": "Pmmn", "property": "Bader charges", "method": {"name": "r²SCAN, with Bader's analysis of the density", "program": "our DFT code", "known_error": "In our tests on over 100 crystals, our DFT code's and VASP's mean charges of an element differed by 0.01 e in the median, and by about 0.3 e at most, in perchlorates, where our DFT code's match a calculation with all the electrons."}, "notes": ["A Bader charge is not an oxidation state: in a salt it's usually smaller, and in an alloy it also counts how the atoms share the space.", "Our own script averages the atoms' charges, and gives any maximum of the density on a bond between two like atoms of a non-metal or metalloid to those atoms.", "The remaining notes are on the crystal's structure and ground state.", "r²SCAN can choose the wrong magnetic order, or give one to a crystal that really has none."], "caution": "The crystal's structure or ground state is in some doubt; see the notes after the results.", "values": {"mean_charges_e": {"Sr": 1.5, "Mn": 1.25, "Cr": 1.75, "N": -1.5}, "mean_basin_volumes_Å3": {"Sr": 17.1, "Mn": 13.1, "Cr": 8.0, "N": 15.6}}, "structure": {"origin_choice": 2, "cell": {"a": 5.661, "b": 6.902, "c": 6.018}, "sites": [["Sr", "4e", 0.25, 0.0026, 0.2531], ["Mn", "2a", 0.25, 0.25, 0.7143], ["Cr", "2b", 0.25, 0.75, 0.6852], ["N", "4e", 0.25, 0.5291, 0.8323], ["N", "4f", 0.5083, 0.25, 0.491]], "relaxed_in": "r²SCAN", "starting_structure": "a calculated one from the Alexandria database"}, "ground_state": {"method": "r²SCAN", "program": "our DFT code", "energy_above_hull_meV_per_atom": 73, "magnetic_order": "antiferromagnetic"}, "notes_on_the_results": {"notes": ["The remaining notes are on the crystal's structure and ground state.", "Without a U, the gap in r²SCAN of a compound with moments on an open d shell can be several times too narrow."]}, "run_times": {"this_property": ["Our DFT code, r²SCAN single point with Bader charges (32 atoms, 90 k-points, spin-polarised): 37 s on 16 vCPUs (AMD EPYC)."]}}